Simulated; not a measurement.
{"formula": "AlAs", "space_group": "F-43m", "property": "a dopant's or impurity's charge states, levels and formation energy", "of": {"defect": "La on Al's site"}, "series": ["Guests on Al's site in AlAs (F-43m)", "La on Al's site in different crystals"], "results": {"r²SCAN": {"method": {"name": "r²SCAN supercell at one k-point, searched from several starting structures in PBEsol, corrected for its size, and set against HSE06's band edges, with the energies of the states that are stable or nearly so from a larger supercell of 128 atoms", "program": "VASP 6.6.1 for the supercells and the alignment of the band edges, and our DFT code for the host's permittivities, gap in HSE06 and competing phases, with our own scripts for the search, the relaxations and the size correction", "known_error": "As it's run here, against 16 measured levels of s and p elements on a site (12 in Si or Ge), this method was 0.09 eV off on average, or 7% of the gap (34% at worst), where guessing mid-gap is 31% off. That passed our mark. It gave no value for 2 more. The tests of the method as it's run here weren't blind: the calculation, and our rules for which values count, were refined after results on those cases had been seen, though nothing was fitted to them. Localised holes have come out as much as 0.8 eV too deep, which for Zn in Ga₂O₃ was 108% of the measured depth. Formation energies were checked only for 8 interstitial 3d metals in Si, and were 0.43 eV (16%) from measured ones on average, and mostly too low.", "formation_energies": "They are VASP's, all raised by 0.03 eV, which is our DFT code's difference from it on single points at a charge of 0, each with its own elements. That is because VASP's PAW files here are lighter."}, "values": {"host_band_gap_in_HSE06_eV": 2.09, "stable_charges": [1, 0], "transition_levels": [{"charges": "+1/0", "rests_on": "the carrier's orbital in the distorted cell without it, which avoids self-interaction", "above_valence_band_eV": 0.38, "below_conduction_band_eV": 1.71}], "formation_energy_with_fermi_level_at_valence_band_top_eV": {"+2": 2.33, "+1": 2.29, "0": 2.67}, "formation_energy_with_fermi_level_in_mid_gap_eV": 2.67, "growth_for_these_energies": {"favours_the_defect": "most", "chemical_potentials_from_elements_at_0_K_eV": {"La": -3.61, "Al": -1.22}, "in_equilibrium_with": ["solid LaAs from the Materials Project"]}, "unpaired_electrons": {"+1": 1, "0": 0}}, "bader_charges": {"method": "Bader's partition of r²SCAN's density in our DFT code, on VASP's structures and spins, in units of e. They are usually much smaller than formal charges.", "by_the_cell's_charge": {"0": {"guest": 1.59, "atom_that_it_replaces": 2.11, "nearest_neighbours": [{"element": "As", "count": 4, "mean_charge": -1.99, "in_the_perfect_crystal": -2.11}]}}}, "second_code": {"method": "Our DFT code repeated the stable states in r²SCAN as single points on VASP's structures and spins, with its own PAW files and its own energies of the elements. It then searched each for a lower electronic state, with the spin free and the atoms held. The structures, the band edges, any change in a larger supercell and any hydrogen-like estimate are taken from the first calculation, so those aren't checked. For a localised carrier only the closed shell at its structure was repeated, since its energy is taken from that.", "levels_above_valence_band": {"(+1/0)": {"VASP_eV": 0.38, "dft_eV": 0.37, "difference_as_percent_of_the_gap": -0.1}}, "formation_energy_from_the_elements_in_mid_gap": {"VASP_eV": 0.24, "dft_eV": 0.27, "difference_as_percent": 11.2}, "search_by_charge": {"0": "It found no state more than 0.05 eV lower."}}}, "HSE06": {"method": {"name": "HSE06 supercell at one k-point, with the atoms relaxed from where r²SCAN left them after a search in PBEsol, and corrected for its size, with r²SCAN's changes of energy in a larger supercell of 128 atoms", "program": "Our DFT code, after the semilocal runs in VASP 6.6.1, with our own scripts for the search, the relaxations and the size correction", "known_error": "As it's run here, against 18 measured levels of s and p elements on a site (13 in Si or Ge), this method was 0.08 eV off on average, or 9% of the gap (36% at worst), and mostly too high, where guessing mid-gap is 32% off. That passed our mark. The tests of the method as it's run here weren't blind: the calculation, and our rules for which values count, were refined after results on those cases had been seen, though nothing was fitted to them. It usually binds a localised hole less deeply than the study in r²SCAN does."}, "values": {"host_band_gap_eV": 2.09, "stable_charges": [1, 0], "transition_levels": [{"charges": "+1/0", "above_valence_band_eV": 0.39, "below_conduction_band_eV": 1.7}]}}, "DD-RSH-CAM": {"method": {"name": "DD-RSH-CAM supercell at one k-point, with the atoms relaxed from where r²SCAN left them after a search in PBEsol, and corrected for its size, with r²SCAN's changes of energy in a larger supercell of 128 atoms", "program": "Our DFT code, after the semilocal runs in VASP 6.6.1, with our own scripts for the search, the relaxations and the size correction", "known_error": "As it's run here, against 16 measured levels of s and p elements on a site (13 in Si or Ge), this method was 0.10 eV off on average, or 10% of the gap (42% at worst), and mostly too high, where guessing mid-gap is 31% off. That passed our mark. It gave no value for 2 more. The tests of the method as it's run here weren't blind: the calculation, and our rules for which values count, were refined after results on those cases had been seen, though nothing was fitted to them. Localised holes have come out over 1 eV too deep, which for Li in MgO is over 150% of the measured depth."}, "values": {"host_band_gap_eV": 2.23, "stable_charges": [1, 0], "transition_levels": [{"charges": "+1/0", "above_valence_band_eV": 0.5, "below_conduction_band_eV": 1.74}]}}}, "formation_energy_from_the_elements_in_mid_gap": {"about": "The guest comes from its element at 0 K, and any atom that it replaces returns to its own, so no compound limits their chemical potentials. The Fermi level is in the middle of HSE06's gap, and each method has its own lowest charge there. The elements have r²SCAN's structures and magnetic orders in each method, but for weak moments and moves worth under 0.05 eV, and any change that r²SCAN found in a larger supercell is added in each. Unless it's noted otherwise, the r²SCAN and rev-vdW-DF2 values are VASP's, shifted by our DFT code's difference from it on single points in r²SCAN. The HSE06 value comes from the same code and supercells as its levels, with no dispersion forces. The rev-vdW-DF2 value comes from single points in VASP on r²SCAN's structures and spins, at each charge within 0.5 eV of the lowest in r²SCAN. HSE06's and rev-vdW-DF2's formation energies haven't been checked against measurements. HSE06's value rests on elemental La, and a hybrid is poorly suited to a metal with partly filled d bands.", "r²SCAN": {"program": "VASP, shifted towards our DFT code", "charge": 0, "energy_eV": 0.27}, "HSE06": {"program": "our DFT code", "charge": 0, "energy_eV": 0.32, "by_charge_with_fermi_level_at_valence_band_top_eV": {"+1": -0.07, "0": 0.32}}, "rev-vdW-DF2": {"program": "VASP, shifted towards our DFT code", "charge": 0, "energy_eV": 0.5}, "agreement": {"on_the_sign": "they agree", "spread_eV": 0.23, "spread_as_percent_of_the_mean_size": 63}}, "explaining_quantities": {"about": "These are for the first supercell, and the charges that came out stable, except those whose energy is only an estimate. Each functional relaxes from the last one's structure, and stops once it's predicted to gain under 8 meV more (16 in r²SCAN, after its first step), so distances may be a few hundredths of an Å off its own minimum, or still the last one's. One k-point can split bonds that should be equal, by as much as 6% for a soft centre in a narrow gap, and so a splitting of that size doesn't show a real distortion. A guest's move off its site may be false too. Orbitals are Kohn–Sham ones at the supercell's one k-point, which misses the band edges, and count from that functional's own valence-band top with no correction for the cell's charge, so they aren't transition levels. The nearest atoms needn't all be bonded.", "host_band_edges_on_r²SCAN's_structure_with_the_mean_potentials_aligned": {"r²SCAN": {"valence_band_top_eV": 0.0, "conduction_band_bottom_eV": 1.81}, "HSE06": {"valence_band_top_eV": -0.24, "conduction_band_bottom_eV": 1.85}}, "host_static_permittivity_in_r²SCAN_principal_values": [10.2, 10.2, 10.2], "r²SCAN": {"moments_and_shares": "within VASP's atomic spheres", "nearest_atoms_of_the_replaced_atom_Å": {"As": [2.46, 2.46, 2.46, 2.46]}, "by_charge": {"+1": {"nearest_atoms_Å": {"As": [2.75, 2.76, 2.76, 3.0]}, "guest_off_its_site_Å": 0.95, "largest_move_of_a_host_atom_Å": 0.67, "percent_of_the_trapped_carrier_on_the_guest": 22}, "0": {"nearest_atoms_Å": {"As": [2.77, 2.77, 2.79, 3.06]}, "largest_move_of_a_host_atom_Å": 0.49, "the_cell's_moment_μB": 0, "highest_filled_orbital": {"eV": 0.28, "percent_on_the_guest": 20}, "lowest_empty_orbital": {"eV": 2.31, "percent_on_the_guest": 13}}}}, "HSE06": {"moments_and_shares": "Hirshfeld's and Voronoi's, in our DFT code", "nearest_atoms_of_the_replaced_atom_Å": {"As": [2.46, 2.46, 2.46, 2.46]}, "by_charge": {"+1": {"nearest_atoms_Å": {"As": [2.82, 2.82, 2.9, 2.98]}, "guest_off_its_site_Å": 0.87, "largest_move_of_a_host_atom_Å": 0.74, "the_cell's_moment_μB": 1, "moment_on_the_guest_μB": 0.14, "highest_filled_orbital": {"eV": 0.3, "percent_on_the_guest": 10}, "lowest_empty_orbital": {"eV": 1.17}}, "0": {"nearest_atoms_Å": {"As": [2.77, 2.77, 2.8, 3.05]}, "largest_move_of_a_host_atom_Å": 0.49, "the_cell's_moment_μB": 0, "highest_filled_orbital": {"eV": 0.24}, "lowest_empty_orbital": {"eV": 2.62, "percent_on_the_guest": 4}}}}, "DD-RSH-CAM": {"moments_and_shares": "Hirshfeld's and Voronoi's, in our DFT code", "nearest_atoms_of_the_replaced_atom_Å": {"As": [2.46, 2.46, 2.46, 2.46]}, "by_charge": {"+1": {"nearest_atoms_Å": {"As": [2.82, 2.82, 2.88, 2.95]}, "guest_off_its_site_Å": 0.88, "largest_move_of_a_host_atom_Å": 0.74, "the_cell's_moment_μB": 1, "moment_on_the_guest_μB": 0.14, "highest_filled_orbital": {"eV": 0.31, "percent_on_the_guest": 10}, "lowest_empty_orbital": {"eV": 1.38}}, "0": {"nearest_atoms_Å": {"As": [2.78, 2.78, 2.81, 3.05]}, "largest_move_of_a_host_atom_Å": 0.5, "the_cell's_moment_μB": 0, "highest_filled_orbital": {"eV": 0.26}, "lowest_empty_orbital": {"eV": 2.76, "percent_on_the_guest": 3}}}}}, "structure": {"host": {"relaxed_in": "r²SCAN", "relaxed_by": "our DFT code", "cell": {"a": 5.679}, "sites": [["Al", "4a", 0, 0, 0], ["As", "4c", 0.25, 0.25, 0.25]], "starting_structure": "a measured one from the Crystallography Open Database"}, "defect_in_r²SCAN": {"supercell_vectors_Å": [[-8.518, 0.0, 8.518], [0.0, 8.518, 8.518], [-8.518, 8.518, 0.0]], "the_16_nearest_atoms_from_the_guest_by_charge_Å": {"+1": [["As", -2.15, -0.83, 1.5], ["As", 1.05, 2.27, 1.15], ["As", 1.46, -0.91, -2.16], ["As", -1.61, 2.0, -1.55], ["Al", 2.62, -2.2, -0.36], ["Al", -0.44, -2.18, 2.69], ["As", 0.95, -3.34, 1.02], ["Al", 2.47, 0.89, 2.56], ["Al", -0.41, -2.09, -3.28], ["Al", -3.32, -2.07, -0.31], ["As", 3.76, -0.58, 1.06], ["As", 1.0, -0.6, 3.91], ["As", -1.81, -3.39, -1.73], ["Al", 2.56, 0.93, -3.29], ["Al", -3.37, 0.92, 2.64], ["Al", 2.44, 3.65, -0.31]], "0": [["As", 1.15, -1.11, -2.26], ["As", -2.26, -1.1, 1.15], ["As", 1.13, 2.28, 1.13], ["As", -1.74, 1.81, -1.74], ["Al", 2.43, -2.39, -0.61], ["Al", -0.62, -2.38, 2.43], ["Al", 2.42, 0.67, 2.43], ["As", 0.86, -3.63, 0.86], ["As", 3.68, -0.82, 0.87], ["As", 0.86, -0.82, 3.69], ["Al", -0.53, -2.33, -3.44], ["Al", -3.44, -2.33, -0.53], ["Al", 2.36, 0.58, -3.43], ["Al", -3.44, 0.58, 2.37], ["Al", 2.35, 3.47, -0.53], ["Al", -0.54, 3.47, 2.36]]}}}, "notes": {"on all the methods": ["Charges from +2 to −4 were calculated, in a supercell of 54 atoms whose images lie 12.0 Å apart. There, at one mean-value k-point, away from Γ, VASP relaxed 58 defect structures with PBEsol, and then, with r²SCAN, the best at each charge that the defect held. A relaxation stops, often at its first step in the second functional, once it is predicted to gain under 4 meV more in the first or 8 meV in the second (16 after its first step), and that gain is counted. One that runs out of steps may have up to 50 meV left. The size correction (after Kumagai and Oba) uses a static permittivity of 10.3. Of the structures in PBEsol, 28 began from random distortions, at charges of +2, +1 and 0. Where PBEsol left other forms near the best there, the lowest few were relaxed in r²SCAN too. Last, five in PBEsol began from the best structure of a nearby charge. That stage found no clearly lower state that is counted. Since the first supercell's size can decide between close structures, one more of them, at a charge of +1, was relaxed in r²SCAN in a larger one too. No clearly lower state came of that.", "An electron that might trap itself beside it wasn't sought.", "Only the nearest neighbours are listed, so longer bonds may be left out.", "Every value leaves out spin–orbit coupling, which in r²SCAN narrows the host's gap by 0.09 eV (5%).", "The host was relaxed with its symmetry kept. On a coarser k-mesh that both codes took, VASP's gap with the supercell's PAW files differs from our DFT code's in HSE06 by +0.011 eV (+0.5%), and in DD-RSH-CAM by +0.055 eV (+2.5%). The conduction-band bottom is set by our DFT code's gap, so depths below it from VASP's cells would change by as much against VASP's own.", "DD-RSH-CAM's share of exact exchange comes from the electronic permittivity in r²SCAN, and wasn't made self-consistent. Fitted to the screening in the random-phase approximation on r²SCAN's bands, its inverse range is 1.19 Å⁻¹.", "The search can still miss a lower structure. In 91 settled defects of a random sample, twelve further random starting structures at each charge that they held lowered the least energy at some Fermi level by over 0.1 eV in 11, in r²SCAN's first supercell. The median of those falls was 0.4 eV (17% of the gap), and the largest 1.9 eV. Counting unstable charges too, 27 of 424 states fell by over 0.1 eV. This record's values include no such further random structures.", "To scale any error here, 0.1 eV is 4.8% of this crystal's gap in HSE06. The tests and other runs of ours that the methods' notes cite mostly used earlier builds of the programs."], "on r²SCAN": ["Aligned by the mean electrostatic potential, HSE06's valence-band top lies 0.24 eV below r²SCAN's, and its conduction-band bottom 0.05 eV above r²SCAN's, whose gap is 1.81 eV with the supercell's settings. Unless it is said below, a deep level stays put while those edges move, so its depth changes by that edge's shift.", "With r²SCAN, VASP also relaxed the states that are stable or nearly so in a larger supercell, of 128 atoms whose images lie 16.1 Å apart, and corrected them likewise. That changed their energies by +0.61 eV at +2, +0.22 eV at +1, +0.06 eV at +1 with the hole trapped and −0.09 eV at 0. The results include those changes, while the structures are the first cell's. Any other charge takes the change of the nearest one that was repeated without a trapped carrier. Counting from the valence-band top, the first cell alone gave (+2/+1) at 0.41 eV; (+1/0) at 0.64 eV. A still larger cell might move (+1/0) by up to as much again, either way.", "At the level (+1/0) the hole is localised on and around one As (one with 3 Al and 1 La neighbours), though it is at the point of spreading. Its energy is taken from the orbital that it empties, in the distorted cell with that orbital filled, since r²SCAN would spread it out, and moves with the valence-band top from r²SCAN to HSE06.", "At a charge of 0, it has 4 As at 2.77 to 3.06 Å, where Al had 4 As at 2.46 Å, and lies 0.9 Å off the site. At a charge of +1 the defect has the localised hole. 26% of its orbital is on one As, with 22% on one La and 32% in all on two more As, up to 5.1 Å away. The first As's 3 bonds to Al, of 2.39 to 2.45 Å, lengthen by between 0.04 and 0.09 Å, and its bond to La, of 2.77 Å, hardly changes. The As moves 0.19 Å relative to those neighbours.", "At a charge of +2 it or the atoms near it can rearrange, but the best such structure that was found misses being stable by 0.04 eV where it comes nearest: it has 6 As at 2.86 to 3.49 Å, where Al had 4 As at 2.46 Å, and lies 1.1 Å off the site, and 2 As atoms have moved 0.8 Å away from the defect's site.", "The following capture's numbers are only for information, and aren't settled, since the carrier is loosely trapped, and in an earlier test in GaN such a one's emission came out 0.8 eV too low, or 23% of its gap. At a charge of +1 the defect can capture an electron from the conduction-band bottom, which frees 1.71 eV. The atoms then move, by 5.8 amu^½ Å in mass-weighted distance, and give 0.33 eV to phonons, so the emission peaks at 1.38 eV. That relaxation includes its change of −0.15 eV from the first supercell to the larger one in r²SCAN, since that cell changed the two charges' energies unequally. Of the first supercell's 0.48 eV, 0.04 eV is the correction for the cell's size, mostly for the ions' polarisation beyond it. The motion and its forces are only those within the cell. By the forces that set off that motion, the phonons' mean energy is 28 meV, and so the Huang–Rhys factor is 12. That makes the band 0.23 eV wide at half its height in the cold, and 0.32 eV at 300 K. The two states' parabolas cross 1.4 eV up, which is the classical barrier to capture without light. Any error in HSE06's gap passes into these energies.", "Where La has a partly filled d or f shell, its levels are less sure, since r²SCAN misplaces such a shell.", "With the Fermi level at the valence-band top, the formation energy is 8.35 eV at a charge of −2, 11.55 eV at −3 and 15.06 eV at −4. By these runs those charges are never stable, and in a larger cell the defect may not keep them.", "The supercell's shape and volume were held, and the strain around this La reaches its images, so the formation energies may be too high or too low.", "In GaN, two holes that spread as far over their neighbours as this one still came out about 0.2 eV too deep, or 6% of its gap, in the larger supercell.", "The chemical potentials rest on energies at 0 K in r²SCAN, by our DFT code, of the elements, the host and any competing phases, each relaxed within its symmetry and searched for lower magnetic states in small cells. Those phases were picked from lists of known and predicted crystals by earlier calculations and learned potentials' estimates, so one may have been missed. Unmeasured cells that seem to be only the host with a little of the guest weren't counted.", "The formation energy depends only on the difference between the two chemical potentials, and other pairs may give the same."], "on HSE06": ["Our DFT code then relaxed the perfect cell and seven of the defect's structures in HSE06, on the same lattice. The perfect cell's atoms hardly moved. The valence-band top is the perfect cell's highest level, moved by HSE06's step from its k-point to the true top, and the gap of 2.1 eV is HSE06's by our DFT code.", "At each structure's end our DFT code searched for a lower electronic state, with the net spin free. The atoms were held in that search, so it can miss a state that is lower only once they have moved. For the states that count it found none more than 0.03 eV lower.", "With r²SCAN, VASP also relaxed the states that are stable or nearly so in a larger supercell, of 128 atoms whose images lie 16.1 Å apart, and corrected them likewise. That changed their energies by +0.61 eV at +2, +0.06 eV at +1 and −0.09 eV at 0. HSE06 wasn't run in that cell, and its energies at those charges are given the same changes. A still larger cell might move a level by up to as much again, either way. Any other charge takes the change of the nearest one that was repeated without a trapped carrier. Where its own hole is spread and not trapped, that state takes the change of the one without it.", "As the Fermi level rises through the gap, the defect's charge goes from +1 to 0. (+1/0) lies 0.39 eV above the valence-band top and 1.70 eV below the conduction-band bottom. No negative state was found to be stable in the gap.", "Counting from the valence-band top, the study from r²SCAN's energies, in the same gap, has (+1/0) at 0.38 eV. That study's energy at a charge of +1 isn't plain r²SCAN's, whose self-interaction tends to spread a carrier. The trapped hole's energy is taken from its orbital, as calculated in the same structure without that carrier.", "At a charge of 0, it has 4 As at 2.77 to 3.05 Å, where Al had 4 As at 2.46 Å, and lies 0.9 Å off the site. At a charge of +1, with one unpaired electron and 73% of the atoms' spin on three As and one La, it has 4 As at 2.82 to 2.98 Å, where Al had 4 As at 2.46 Å, and lies 0.9 Å off the site, and 2 As atoms have moved 0.7 Å away from the defect's site.", "The defect's own relaxation in HSE06 gained 0.02 eV at +2, 0.01 eV at +1, 0.01 eV at 0, 0.01 eV at −2, 0.01 eV at −3 and 0.02 eV at −4. With self-interaction taken out, the study in r²SCAN traps a hole 0.38 eV from the valence-band top, at a charge of +1. Methods can differ by half an eV or more on such a carrier, even on one structure.", "At a charge of +1 the defect can capture an electron from the conduction-band bottom, which frees 1.70 eV. Its luminescence isn't settled, since its relaxation energy depends too much on the supercell. The atoms then move, by 9.3 amu^½ Å in mass-weighted distance. Any error in HSE06's gap passes into these energies.", "Where La has a partly filled d or f shell, its levels are less sure, since its starting structures and spins come from semilocal functionals, and a hybrid too can misplace such a shell."], "on DD-RSH-CAM": ["Our DFT code then relaxed the perfect cell and seven of the defect's structures in DD-RSH-CAM, on the same lattice. The perfect cell's atoms hardly moved. The valence-band top is the perfect cell's highest level, moved by DD-RSH-CAM's step from its k-point to the true top, and the gap of 2.2 eV is DD-RSH-CAM's by our DFT code. DD-RSH-CAM's share of exact exchange falls from 100% at short range to 12% at long range, which is the inverse of the crystal's electronic permittivity, and is half way between at 0.4 Å.", "At each structure's end our DFT code searched for a lower electronic state, with the net spin free. The atoms were held in that search, so it can miss a state that is lower only once they have moved. For the states that count it found none more than 0.03 eV lower.", "With r²SCAN, VASP also relaxed the states that are stable or nearly so in a larger supercell, of 128 atoms whose images lie 16.1 Å apart, and corrected them likewise. That changed their energies by +0.61 eV at +2, +0.06 eV at +1 and −0.09 eV at 0. DD-RSH-CAM wasn't run in that cell, and its energies at those charges are given the same changes. A still larger cell might move a level by up to as much again, either way. Any other charge takes the change of the nearest one that was repeated without a trapped carrier. Where its own hole is spread and not trapped, that state takes the change of the one without it.", "As the Fermi level rises through the gap, the defect's charge goes from +1 to 0. (+1/0) lies 0.50 eV above the valence-band top and 1.74 eV below the conduction-band bottom. No negative state was found to be stable in the gap.", "Counting from the valence-band top, the study from r²SCAN's energies, in HSE06's gap of 2.1 eV, has (+1/0) at 0.38 eV. That puts (+1/0) 1.71 eV below HSE06's conduction-band bottom. That study's energy at a charge of +1 isn't plain r²SCAN's, whose self-interaction tends to spread a carrier. The trapped hole's energy is taken from its orbital, as calculated in the same structure without that carrier.", "At a charge of 0, it has 4 As at 2.78 to 3.05 Å, where Al had 4 As at 2.46 Å, and lies 0.9 Å off the site. At a charge of +1, with one unpaired electron and 73% of the atoms' spin on three As and one La, it has 4 As at 2.82 to 2.95 Å, where Al had 4 As at 2.46 Å, and lies 0.9 Å off the site, and 2 As atoms have moved 0.7 Å away from the defect's site.", "The defect's own relaxation in DD-RSH-CAM gained 0.02 eV at +2, 0.02 eV at +1, 0.01 eV at 0, 0.01 eV at −2, 0.02 eV at −3 and 0.02 eV at −4. With self-interaction taken out, the study in r²SCAN traps a hole 0.38 eV from the valence-band top, at a charge of +1. Methods can differ by half an eV or more on such a carrier, even on one structure.", "At a charge of +1 the defect can capture an electron from the conduction-band bottom, which frees 1.74 eV. Its luminescence isn't settled, since its relaxation energy depends too much on the supercell. The atoms then move, by 9.5 amu^½ Å in mass-weighted distance. Any error in DD-RSH-CAM's gap passes into these energies.", "Where La has a partly filled d or f shell, its levels are less sure, since its starting structures and spins come from semilocal functionals, and a hybrid too can misplace such a shell."]}, "run_times": ["HSE06 single point, with a search for lower states, in our DFT code, 2 runs (54 atoms): 44 to 133 s each on 8 vCPUs (AMD EPYC).", "HSE06 relaxation, with a search for lower states, in our DFT code, 8 runs (54 atoms): 56 to 2,533 s each on 8 vCPUs (AMD EPYC, Intel Xeon).", "HSE06 band edges of the host in our DFT code (2 atoms): 4 s on 16 vCPUs (AMD EPYC).", "DD-RSH-CAM single point, with a search for lower states, in our DFT code, 2 runs (54 atoms): 111 to 137 s each on 8 vCPUs (AMD EPYC).", "DD-RSH-CAM relaxation, with a search for lower states, in our DFT code, 8 runs (54 atoms): 70 to 2,984 s each on 8 vCPUs (AMD EPYC, Intel Xeon).", "DD-RSH-CAM band edges of the host in our DFT code (2 atoms): 8 s on 16 vCPUs (AMD EPYC).", "HSE06 single point of a reference in our DFT code, 2 runs (1 to 4 atoms): 11 to 62 s each on 8 vCPUs (AMD EPYC).", "r²SCAN single point, with a search for lower states, in our DFT code, 3 runs (54 atoms): 31 to 96 s each on 8 vCPUs (AMD EPYC, Intel Xeon).", "r²SCAN single point of a reference in our DFT code, 2 runs (1 to 4 atoms): 2 to 6 s each on 8 vCPUs (AMD EPYC)."]}